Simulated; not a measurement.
{"material": "amorphous Si₀.₇B₀.₃O₁.₃₅N₀.₃₄ on GaAs", "family": "amorphous insulators on silicon, germanium and other cubic channels", "design": {"channel": "GaAs", "host": "Si", "guest": "B", "share": 0.3, "nitrogen": 0.2}, "what": "one cell of amorphous Si₀.₇B₀.₃O₁.₃₅N₀.₃₄", "formula": "B14N16O63Si33", "method": "Quenched from the melt with the learned potential PET-MAD, which also gave the vibrations, and relaxed with its cell in r²SCAN (our DFT code). The gap with vibrations is from one snapshot, so its difference from the gap at rest is noisy. A gap is at Γ. It passes over one filled level for every 20 anions, and up to as many empty ones that are spread over fewer than ten atoms. The optical permittivity is from r²SCAN in VASP.", "check_against_measurements": {"summary": "This method failed its check, against internal photoemission from one group on 12 channels and photoemission from seven groups on silicon. Between channels, a change in the insulator's conduction edge over the channel's valence edge was 0.68 eV off (root mean square), where 0.5 was allowed and predicting no change gives 0.70. A change of insulator was 0.69 eV off for electrons, against 0.64, and 0.87 for holes, against 0.92. Without silica, both were about twice as far off as predicting no change. Against internal photoemission, the conduction edges of insulators other than silica lay 0.5 eV too low on silicon, on average, and 0.5 eV too high on germanium. Barriers for holes were 0.7 eV too high on average, and Al₂O₃'s and HfO₂'s on silicon 0.9 to 2.3 eV too high. Nine of the alloy channels weren't compared, SiGe among them. The channel's gap, which the barrier for electrons subtracts, is unchecked, as are the density, the permittivity and the bonds.", "properties": {}}, "caveats": ["By our own rule, a cell is partly crystallised if its cations' strongest Bragg peak is over half a perfect crystal's. Glassy ones have 0.15 to 0.4 of it, and some lie between.", "The hybrid's gaps of these glasses can miss those of real films by about 2 eV either way. Silica's is 9.9 eV against a measured 8.9 (Afanas'ev and Stesmans, 2000)."], "quench_ps": 13.8, "partly_crystallised": false, "density_g_cm3": 2.18, "optical_permittivity_zz": 2.363, "gap_ev": {"r2scan": 4.987, "hse06": 5.938, "dielectric_dependent_pbe0": 8.283, "dielectric_dependent_pbe0_with_vibrations": 7.998}, "cations": {"B": {"anions_around": 2.857, "median_bond_angstrom": 1.38}, "Si": {"anions_around": 4.0, "median_bond_angstrom": 1.631}}, "largest_force_left_ev_angstrom": 0.042, "structure_from_learned_potential": {"lattice_angstrom": [[12.038, 0.0, 0.0], [0.0, 12.038, 0.0], [0.0, 0.0, 12.038]], "sites_fractional": [["Si", 0.3929, 0.9918, 0.1949], ["N", 1.0, 0.6469, 0.2606], ["O", 0.4685, 0.4008, 0.7374], ["O", 0.6514, 0.4103, 0.2322], ["O", 0.1557, 0.1456, 0.6821], ["Si", 0.3971, 0.8211, 0.3914], ["O", 0.0051, 0.1188, 0.5418], ["Si", 0.1645, 0.8336, 0.5193], ["O", 0.469, 0.7043, 0.3821], ["B", 0.4274, 0.1032, 0.8011], ["Si", 0.17, 0.9148, 0.9504], ["N", 0.8496, 0.0705, 0.1646], ["O", 0.6728, 0.9628, 0.5492], ["Si", 0.7743, 0.7166, 0.5277], ["O", 0.9352, 0.7661, 0.7554], ["B", 0.3732, 0.0043, 0.9606], ["Si", 0.7151, 0.048, 0.4525], ["N", 0.2367, 0.3604, 0.7883], ["Si", 0.2044, 0.3934, 0.3128], ["B", 0.5878, 0.0991, 0.2761], ["B", 0.7457, 0.3615, 0.6816], ["B", 0.7721, 0.9994, 0.1056], ["N", 0.8434, 0.032, 0.4001], ["O", 0.5008, 0.0702, 0.2126], ["Si", 0.6579, 0.292, 0.1669], ["O", 0.1147, 0.8357, 0.8541], ["O", 0.2483, 0.4784, 0.9785], ["Si", 0.4755, 0.742, 0.7415], ["Si", 0.8841, 0.2047, 0.1168], ["O", 0.4389, 0.5054, 0.5222], ["B", 0.6763, 0.0005, 0.9118], ["O", 0.5702, 0.5164, 0.8622], ["O", 0.621, 0.0294, 0.3581], ["O", 0.0245, 0.9607, 0.6961], ["N", 0.5417, 0.8527, 0.6825], ["O", 0.8698, 0.4702, 0.309], ["O", 0.6416, 0.9686, 0.8147], ["Si", 0.3764, 0.3285, 0.8049], ["B", 0.4052, 0.5806, 0.5986], ["O", 0.0743, 0.3973, 0.3496], ["O", 0.2852, 0.4425, 0.4105], ["N", 0.1452, 0.7694, 0.6486], ["O", 0.2836, 0.0629, 0.2267], ["Si", 0.8779, 0.6051, 0.3115], ["Si", 0.8091, 0.642, 0.9948], ["N", 0.162, 0.751, 0.2264], ["O", 0.8674, 0.819, 0.5462], ["O", 0.5615, 0.2828, 0.0774], ["N", 0.6413, 0.7479, 0.4869], ["O", 0.189, 0.5908, 0.7982], ["O", 0.9565, 0.1904, 0.0057], ["O", 0.3435, 0.7513, 0.7665], ["B", 0.5694, 0.4341, 0.7813], ["Si", 0.9124, 0.0042, 0.2743], ["O", 0.6443, 0.197, 0.2625], ["O", 0.3908, 0.8794, 0.2705], ["O", 0.1696, 0.9682, 0.5408], ["O", 0.8924, 0.5391, 0.9762], ["O", 0.4507, 0.0715, 0.9099], ["N", 0.8741, 0.6627, 0.4413], ["Si", 0.1811, 0.4698, 0.862], ["N", 0.7219, 0.0229, 0.0037], ["Si", 0.4362, 0.3197, 0.0587], ["Si", 0.6071, 0.4441, 0.3545], ["Si", 0.854, 0.6617, 0.7517], ["O", 0.2819, 0.9792, 0.8987], ["Si", 0.945, 0.131, 0.4242], ["O", 0.476, 0.409, 0.3613], ["N", 0.893, 0.2661, 0.4104], ["B", 0.9569, 0.5124, 0.8836], ["O", 0.2384, 0.2659, 0.2913], ["O", 0.328, 0.6386, 0.1093], ["N", 0.9409, 0.8652, 0.247], ["O", 0.6221, 0.5766, 0.3797], ["N", 0.0494, 0.7971, 0.4404], ["O", 0.7718, 0.6519, 0.6475], ["O", 0.7116, 0.1716, 0.5083], ["Si", 0.624, 0.6294, 0.9005], ["O", 0.8184, 0.3316, 0.6084], ["Si", 0.5797, 0.8654, 0.5453], ["Si", 0.2501, 0.1861, 0.1838], ["Si", 0.9495, 0.3581, 0.315], ["Si", 0.2109, 0.2136, 0.7842], ["O", 0.5433, 0.7264, 0.86], ["N", 0.3539, 0.1922, 0.773], ["O", 0.4882, 0.6351, 0.6582], ["B", 0.0872, 0.6568, 0.1855], ["Si", 0.222, 0.7215, 0.1029], ["O", 0.4241, 0.3353, 0.9284], ["B", 0.5544, 0.9584, 0.7411], ["O", 0.7889, 0.6824, 0.2378], ["O", 0.1413, 0.1908, 0.1097], ["B", 0.9389, 0.7623, 0.4759], ["O", 0.277, 0.8006, 0.4507], ["O", 0.4142, 0.4401, 0.1147], ["O", 0.2964, 0.6066, 0.6117], ["B", 0.5754, 0.6749, 0.414], ["Si", 0.0805, 0.1313, 0.0027], ["O", 0.9226, 0.5501, 0.7802], ["Si", 0.0911, 0.0487, 0.617], ["O", 0.7621, 0.6699, 0.8594], ["N", 0.6707, 0.3913, 0.7483], ["Si", 0.0463, 0.7817, 0.2993], ["O", 0.1413, 0.1853, 0.893], ["O", 0.6857, 0.3797, 0.4437], ["O", 0.9518, 0.2874, 0.2016], ["O", 0.7704, 0.2746, 0.0979], ["Si", 0.2987, 0.5067, 0.1], ["O", 0.0498, 0.4517, 0.8922], ["O", 0.4704, 0.8973, 0.4746], ["O", 0.2368, 0.8179, 0.0185], ["Si", 0.0519, 0.8355, 0.7383], ["O", 0.3942, 0.9633, 0.0643], ["O", 0.8666, 0.7463, 0.0517], ["Si", 0.7742, 0.2881, 0.4842], ["B", 0.3962, 0.452, 0.4309], ["O", 0.0178, 0.0833, 0.3177], ["O", 0.1157, 0.6306, 0.079], ["O", 0.2177, 0.4678, 0.2012], ["Si", 0.2398, 0.6805, 0.7108], ["O", 0.6777, 0.621, 0.0251], ["N", 0.0817, 0.9956, 0.0117], ["O", 0.352, 0.2289, 0.1067], ["O", 0.4839, 0.0443, 0.7205], ["O", 0.7471, 0.8954, 0.1572], ["Si", 0.8357, 0.7964, 0.1766]]}, "structure_after_r2scan": {"lattice_angstrom": [[11.976, -0.11, -0.196], [-0.11, 11.671, -0.073], [-0.196, -0.073, 12.595]], "sites_fractional": [["Si", 0.3897, 0.988, 0.1999], ["N", 0.0005, 0.6468, 0.2746], ["O", 0.472, 0.3815, 0.74], ["O", 0.6457, 0.4168, 0.233], ["O", 0.1583, 0.1493, 0.6911], ["Si", 0.3953, 0.8249, 0.4001], ["O", 0.0133, 0.1219, 0.539], ["Si", 0.1666, 0.8353, 0.5222], ["O", 0.4659, 0.706, 0.389], ["B", 0.4269, 0.0888, 0.8224], ["Si", 0.1521, 0.9188, 0.9494], ["N", 0.8468, 0.0717, 0.1675], ["O", 0.6783, 0.971, 0.5488], ["Si", 0.7767, 0.7171, 0.5296], ["O", 0.9462, 0.7626, 0.7539], ["B", 0.3728, 0.9938, 0.9812], ["Si", 0.7182, 0.0509, 0.4513], ["N", 0.2434, 0.3591, 0.8003], ["Si", 0.2065, 0.3939, 0.3005], ["B", 0.5858, 0.1015, 0.2829], ["B", 0.7524, 0.3521, 0.6705], ["B", 0.7677, 0.9977, 0.1079], ["N", 0.8442, 0.0325, 0.3979], ["O", 0.4921, 0.0773, 0.2245], ["Si", 0.6525, 0.2935, 0.1725], ["O", 0.134, 0.8431, 0.839], ["O", 0.2466, 0.4904, 0.98], ["Si", 0.4827, 0.741, 0.7327], ["Si", 0.8766, 0.2083, 0.1182], ["O", 0.4384, 0.4991, 0.5189], ["B", 0.6779, 0.0012, 0.9189], ["O", 0.6013, 0.5054, 0.8329], ["O", 0.6191, 0.0302, 0.3616], ["O", 0.0275, 0.9604, 0.6874], ["N", 0.5523, 0.8562, 0.6826], ["O", 0.8675, 0.4679, 0.3084], ["O", 0.6517, 0.9692, 0.8211], ["Si", 0.3821, 0.323, 0.8174], ["B", 0.4057, 0.5733, 0.595], ["O", 0.0793, 0.4006, 0.3402], ["O", 0.2876, 0.4405, 0.3986], ["N", 0.1484, 0.7655, 0.6434], ["O", 0.2756, 0.0581, 0.2073], ["Si", 0.8743, 0.6065, 0.3141], ["Si", 0.8163, 0.6429, 0.9849], ["N", 0.1584, 0.7586, 0.2337], ["O", 0.8735, 0.8215, 0.5504], ["O", 0.5492, 0.2746, 0.0918], ["N", 0.6418, 0.7507, 0.4928], ["O", 0.1961, 0.5931, 0.7959], ["O", 0.9381, 0.1989, 0.0069], ["O", 0.3511, 0.7544, 0.7544], ["B", 0.5815, 0.4101, 0.7674], ["Si", 0.9092, 0.0085, 0.2762], ["O", 0.6488, 0.1983, 0.2662], ["O", 0.3855, 0.8842, 0.2849], ["O", 0.179, 0.9733, 0.5486], ["O", 0.9001, 0.5405, 0.9636], ["O", 0.4546, 0.0422, 0.9205], ["N", 0.8685, 0.6675, 0.4382], ["Si", 0.1861, 0.4735, 0.8634], ["N", 0.7151, 0.0264, 0.0117], ["Si", 0.4312, 0.3244, 0.0575], ["Si", 0.6079, 0.4476, 0.3516], ["Si", 0.8584, 0.6593, 0.7474], ["O", 0.2693, 0.9941, 0.935], ["Si", 0.9504, 0.1327, 0.4258], ["O", 0.4781, 0.4059, 0.3613], ["N", 0.901, 0.2714, 0.4103], ["B", 0.959, 0.5087, 0.8748], ["O", 0.2367, 0.2639, 0.2708], ["O", 0.3201, 0.6524, 0.1137], ["N", 0.9383, 0.8669, 0.2493], ["O", 0.6221, 0.5837, 0.3767], ["N", 0.0486, 0.8056, 0.442], ["O", 0.7771, 0.6492, 0.644], ["O", 0.7212, 0.1788, 0.5039], ["Si", 0.6351, 0.6242, 0.8827], ["O", 0.827, 0.3503, 0.5975], ["Si", 0.5832, 0.8711, 0.5509], ["Si", 0.2409, 0.1836, 0.1653], ["Si", 0.9518, 0.3587, 0.3129], ["Si", 0.2078, 0.2109, 0.7997], ["O", 0.5473, 0.7183, 0.8482], ["N", 0.3497, 0.1799, 0.806], ["O", 0.4913, 0.6324, 0.6507], ["B", 0.0817, 0.6565, 0.1987], ["Si", 0.2076, 0.728, 0.1125], ["O", 0.4378, 0.3499, 0.9331], ["B", 0.5629, 0.9603, 0.7489], ["O", 0.7875, 0.6788, 0.2358], ["O", 0.1263, 0.1793, 0.0994], ["B", 0.9386, 0.7678, 0.4759], ["O", 0.2761, 0.8004, 0.4557], ["O", 0.4119, 0.4475, 0.1141], ["O", 0.2968, 0.5938, 0.6138], ["B", 0.5743, 0.6792, 0.4182], ["Si", 0.057, 0.1316, 0.9919], ["O", 0.9179, 0.5403, 0.7756], ["Si", 0.0964, 0.0528, 0.6178], ["O", 0.7719, 0.6776, 0.8523], ["N", 0.6724, 0.3492, 0.7339], ["Si", 0.0457, 0.7874, 0.3064], ["O", 0.1203, 0.1918, 0.8912], ["O", 0.6925, 0.3868, 0.4358], ["O", 0.9502, 0.2874, 0.2032], ["O", 0.7623, 0.2803, 0.1046], ["Si", 0.2961, 0.5153, 0.0996], ["O", 0.0539, 0.4509, 0.8838], ["O", 0.4706, 0.902, 0.4839], ["O", 0.204, 0.8198, 0.0248], ["Si", 0.0612, 0.8356, 0.7315], ["O", 0.4015, 0.9465, 0.0777], ["O", 0.8691, 0.7426, 0.0577], ["Si", 0.7838, 0.2985, 0.4789], ["B", 0.398, 0.4483, 0.4261], ["O", 0.0188, 0.0869, 0.3223], ["O", 0.103, 0.6283, 0.0962], ["O", 0.219, 0.4711, 0.1957], ["Si", 0.2447, 0.6768, 0.7051], ["O", 0.6841, 0.6151, 0.0047], ["N", 0.0449, 0.9919, 0.9832], ["O", 0.3349, 0.2327, 0.0856], ["O", 0.4863, 0.0445, 0.7397], ["O", 0.7423, 0.8901, 0.1536], ["Si", 0.8341, 0.7935, 0.176]]}, "run_times": ["r²SCAN and HSE06 on the channel's crystal in our DFT code (8 atoms): 46 s on 16 vCPUs (Intel Xeon).", "melt, quench and vibrations of the glass with PET-MAD, 6 runs (126 atoms): 1,902 to 2,313 s each on 4 vCPUs (AMD EPYC, Intel Xeon).", "r²SCAN relaxation of the glass in our DFT code, with no result: 1,329 s on 16 vCPUs (Intel Xeon).", "r²SCAN relaxation of the glass in our DFT code, 5 runs (126 atoms): 247 to 482 s each on 16 vCPUs (Intel Xeon).", "levels of the glass in our DFT code, once with HSE06 and twice with dielectric-dependent PBE0, 5 runs (126 atoms): 265 to 367 s each on 16 vCPUs (AMD EPYC, Intel Xeon).", "melt and quench of the insulator on the channel with PET-MAD, 10 runs (260 atoms): 509 to 1,192 s each on 16 vCPUs (AMD EPYC, Intel Xeon).", "r²SCAN relaxation of the stack in our DFT code, 10 runs (260 atoms): 270 to 664 s each on 16 vCPUs (Intel Xeon)."]}